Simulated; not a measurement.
{"formula": "NbF5", "space_group": "C2/m", "property": "relaxed structure and ground state", "method": {"name": "PBE", "program": "dft", "in_general": "The crystal is relaxed with density functional theory in a plane-wave PAW code, using PBE, a GGA functional, with spin. DFT starts from a learned potential's guess (PET-MAD or PET-OMat) where that lies near the starting structure, and from the starting structure too where the guess goes far. A few collinear magnetic orders are tried wherever a moment survives, and the relaxation keeps the starting symmetry unless such an order lowers it. All this is at 0 K, for perfectly ordered crystals, without zero-point energy, spin–orbit coupling, a Hubbard U or long-range dispersion forces."}, "caution": "Some of these results are doubtful; see the notes after them.", "structure": {"cell": {"a": 10.482, "b": 15.289, "c": 5.955, "beta": 90.67}, "sites": [["Nb", "4g", 0, 0.1937, 0], ["Nb", "4i", 0.2504, 0, 0.7734], ["F", "4i", 0.1432, 0, 0.5223], ["F", "4i", 0.3028, 0, 0.0752], ["F", "8j", 0.0845, 0.1727, 0.2725], ["F", "8j", 0.1152, 0.274, 0.8905], ["F", "8j", 0.1189, 0.0926, 0.8892], ["F", "8j", 0.1447, 0.4097, 0.3156]], "relaxed_in": "PBE", "starting_structure": "a calculated one from the Materials Project", "before_relaxation": {"space_group": "C2/m", "cell": {"a": 9.51, "b": 14.378, "c": 4.941, "beta": 98.57}, "sites": [["Nb", "4g", 0, 0.2051, 0], ["Nb", "4i", 0.2626, 0, 0.7419], ["F", "4i", 0.1276, 0, 0.4227], ["F", "4i", 0.3468, 0, 0.1153], ["F", "8j", 0.1129, 0.1861, 0.3434], ["F", "8j", 0.122, 0.2904, 0.873], ["F", "8j", 0.1235, 0.0963, 0.8799], ["F", "8j", 0.1273, 0.4021, 0.3538]]}}, "values": {"volume_Å3_per_atom": 19.88, "density_g_per_cm3": 2.62, "formation_energy_eV_per_atom": -3.117, "band_gap_eV": 4.95, "least_direct_gap_eV": 4.95, "magnetic_order": "none"}, "notes_on_the_results": {"notes": ["Relaxed NbF₅: space group C2/m, 24 atoms in the primitive cell, 19.88 Å³ per atom, 2.62 g/cm³", "Neighbours: Nb1 and Nb2 have 6 F (4 at 1.85 to 1.87 and 2 at 2.10 Å) [NbF₆ octahedron, uneven bonds, angles 82 to 97°]. F1, F2, F3, F4 and F6 have 1 Nb at 1.85 to 1.87 Å. F5 has 2 Nb at 2.10 Å (175° apart).", "The strongest bonds, judged by their lengths, form separate Nb₄F₂₀ groups, and the shortest contact between those is F–F at 3.01 Å.", "DFT ends in this structure from a learned potential's guess, which lay near the starting structure.", "Formation energy: −3.117 eV per atom, from bcc Nb (space group Im-3m) and F₂ molecules.", "Magnetism: no moments survive from a start with parallel spins.", "Band gap (PBE): 4.95 eV, direct, at the zone-boundary point k = (0.5, 0.5, −0.5). The valence bands are as high at the zone-boundary point k = (0, 1, 0.5), to within 0.01 eV. The conduction bands are as low at the zone-boundary point k = (0, 1, 0), to within 0.01 eV. Here k is in the reciprocal axes of the conventional cell."], "on_the_method": {"caveats": ["Its layers, chains or molecules are all but unbound in this functional, so its volume probably depends on where the relaxation stopped."]}}, "run_times": {"this_calculation": ["PBE single point (24 atoms, 36 k-points, spin-polarised): 16 s on 4 vCPUs (AMD EPYC).", "PBE relaxation, 3 runs (24 atoms): from 6 s (24 k-points, 2 steps) to 20 s (36 k-points, 14 steps) on 16 vCPUs, summing to 37 s.", "PBE single point with band energies, 2 runs (24 atoms, 24 k-points): 5 s (bands at 55 k-points) and 6 s (bands at 67 k-points) on 16 vCPUs (AMD EPYC).", "Together these used 14 vCPU-minutes."]}}